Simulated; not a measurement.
{"material": "amorphous Si₆₅Mg₃₅ oxynitride with 17% N", "family": "silicate glasses and oxynitrides", "design": {"base": "Si", "second": "Mg", "second_percent": 35, "third": null, "third_percent": 0, "fourth": null, "fourth_percent": 0, "nitrogen": 17}, "nominal_atomic_percent": {"Mg": 13.88, "N": 10.26, "O": 50.07, "Si": 25.79}, "method": "One cell of this glass, which learned potentials quenched from the melt and DFT then relaxed. One cell's values scatter about the glass's. Springs kept the hot anions from pairing. So fast a quench leaves more disorder than a real glass has, and the composition may really crystallise or unmix. VASP then calculated the cells in r²SCAN+rVV10 at one k-point, without spin. A cell counts as relaxed if no force is over 0.15 eV/Å. A learned potential proposes how the ions follow a strain or a field, and directions in which it slides are pinned. That can leave one cell's modulus a fifth too high. The moduli are Voigt's averages, an upper bound. Neighbours are counted within 1.32 times the cation's usual distance to its three nearest anions, and their means are over the cations. The mean bond length averages each kind of bond's median. The formation energy is from the elements' crystals and molecules, whose runs had their own cutoff and k-meshes, with no correction. The electrons' responses are plain r²SCAN's. The spectrum is of independent electrons on a finer mesh, with the empty bands raised by HSE06's shift. Tauc's line is fitted where α is 30,000 to 200,000 per cm, and no gap is given where it ends well below the cells' lowest transitions. The index is at 633 nm, from ε∞ in a finite field, with that spectrum's dispersion.", "check_against_measurements": {"summary": "Against measurements on dense films and bulk glasses of oxides and oxynitrides, this method's mean error, and its root-mean-square error in a change, were: density 1% low and 5% (45 cases); Young's modulus 18% low and 21% (29 cases); index 1% high and 3% (34 cases); dielectric constant κ 3% low and 37% (76 cases); Tauc gap 13% low and 23% (31 cases, and 1 with no value). Over amorphous materials of all sorts, they were 1% high and 2% for 50 bond lengths, and 1% high and 13% for 53 coordination numbers. No formation energy or thermal conductivity was compared.", "properties": {"density": {"bar": "met", "least_change_taken_as_resolved": "12%"}, "Young's modulus": {"bar": "missed, with an error in a change of 21% (23% among films), against a bar of 11% and 64% for predicting no change", "least_change_taken_as_resolved": "26%"}, "refractive index": {"bar": "missed, with an error in a change of 4.1% among films, against a bar of 3.5% and 19% for predicting no change", "least_change_taken_as_resolved": "7%"}, "dielectric constant κ": {"bar": "missed, with an error in a change of 37% (45% among films), against a bar of 15% and 90% for predicting no change", "least_change_taken_as_resolved": "57%"}, "Tauc gap": {"bar": "missed, with an error in a change of 23%, against a bar of 9% and 39% for predicting no change", "least_change_taken_as_resolved": "26%"}, "mean bond length": {"bar": "missed, with an error in a change of 2.7% among films, against a bar of 2% and 22% for predicting no change", "least_change_taken_as_resolved": "4%"}, "mean coordination number": {"bar": "missed, with an error in a change of 13% (15% among films), against a bar of 10% and 69% for predicting no change", "least_change_taken_as_resolved": "17%"}}}, "atoms_in_the_cell": {"Mg": 13, "N": 10, "O": 48, "Si": 25}, "density_g_per_cm3": 2.799, "youngs_modulus_gpa": 113.765, "mean_coordination": 4.237, "mean_bond_length_angstrom": 1.81, "formation_energy_ev_per_atom": -2.646, "static_dielectric_constant": 7.107, "refractive_index": 1.657, "tauc_gap_ev": 5.756, "bulk_modulus_gpa": 79.924, "shear_modulus_gpa": 45.046, "electronic_dielectric_constant": 2.701, "hse06_gap_between_levels_at_gamma_ev": 4.836, "failures": [], "structure_from_the_learned_potential": {"cubic_cell_side_angstrom": 10.493, "positions_angstrom": {"Mg": [[0.229, 8.155, 9.574], [4.933, 7.036, 7.734], [4.488, 1.358, 7.829], [9.642, 4.984, 7.987], [5.436, 3.63, 9.59], [10.149, 0.672, 6.791], [7.233, 7.496, 5.146], [1.761, 6.17, 6.797], [7.442, 1.343, 7.346], [0.797, 4.063, 3.18], [2.089, 7.902, 4.44], [6.015, 6.854, 10.302], [7.225, 8.868, 2.282]], "N": [[10.132, 4.365, 5.189], [0.287, 7.299, 5.533], [4.8, 4.344, 5.521], [6.124, 9.996, 6.748], [8.291, 5.985, 4.567], [9.127, 4.007, 9.602], [1.193, 4.317, 7.435], [9.171, 1.329, 0.159], [2.934, 8.099, 2.532], [0.409, 9.341, 7.601]], "O": [[7.041, 10.213, 0.629], [4.364, 9.999, 4.515], [10.119, 6.872, 8.104], [4.435, 7.814, 9.422], [4.426, 10.164, 0.059], [2.155, 3.712, 4.834], [7.883, 10.245, 8.627], [8.438, 8.456, 6.646], [6.741, 9.05, 4.162], [8.692, 3.542, 1.696], [0.907, 2.488, 9.446], [0.091, 6.04, 3.104], [3.669, 1.708, 5.731], [2.168, 8.85, 10.319], [5.396, 1.464, 1.647], [2.269, 9.703, 5.764], [4.793, 6.227, 3.414], [7.772, 3.182, 4.317], [7.571, 4.462, 6.619], [3.954, 6.136, 0.907], [2.09, 4.478, 1.945], [8.948, 8.098, 2.641], [2.331, 4.798, 9.788], [3.405, 2.803, 8.518], [5.835, 1.606, 9.532], [2.645, 7.701, 7.523], [9.272, 9.007, 10.424], [6.75, 4.921, 0.127], [2.745, 1.577, 1.457], [2.09, 0.832, 3.808], [6.296, 1.102, 4.484], [0.881, 1.881, 6.083], [3.18, 10.065, 8.259], [0.29, 2.087, 2.339], [5.498, 6.896, 5.871], [5.397, 5.064, 8.115], [5.952, 2.594, 7.222], [8.588, 0.976, 5.626], [6.743, 7.753, 8.498], [2.957, 6.364, 5.237], [4.215, 3.599, 0.742], [8.959, 6.033, 0.936], [9.237, 1.888, 8.009], [0.61, 7.502, 1.075], [1.054, 10.012, 1.845], [8.422, 1.12, 2.867], [5.707, 7.819, 1.565], [4.113, 2.865, 3.37]], "Si": [[8.318, 4.608, 0.433], [10.032, 8.013, 6.914], [5.919, 10.107, 5.052], [5.911, 4.158, 6.869], [7.834, 1.558, 4.345], [9.747, 2.462, 9.416], [0.932, 3.447, 5.997], [4.499, 5.985, 4.982], [9.784, 6.982, 1.934], [4.094, 2.395, 1.845], [5.696, 0.63, 0.294], [3.728, 3.175, 4.897], [2.001, 3.527, 8.767], [7.198, 9.046, 7.678], [8.452, 10.307, 10.199], [2.081, 9.187, 7.326], [1.527, 0.979, 2.313], [3.092, 0.369, 4.954], [9.957, 6.117, 4.638], [3.031, 4.811, 0.756], [8.338, 4.421, 5.152], [3.627, 9.143, 9.614], [1.796, 8.602, 1.427], [9.194, 1.997, 1.736], [4.335, 7.166, 2.154]]}}, "structure_relaxed_by_dft": {"cubic_cell_side_angstrom": 10.455, "positions_angstrom": {"Mg": [[0.235, 8.089, 9.53], [4.925, 7.029, 7.696], [4.473, 1.343, 7.796], [9.587, 4.948, 7.946], [5.388, 3.596, 9.516], [10.096, 0.672, 6.768], [7.218, 7.484, 5.11], [1.741, 6.147, 6.775], [7.41, 1.343, 7.347], [0.781, 4.044, 3.167], [2.09, 7.887, 4.426], [5.999, 6.809, 10.256], [7.212, 8.841, 2.273]], "N": [[10.102, 4.341, 5.155], [0.29, 7.289, 5.498], [4.8, 4.337, 5.495], [6.082, 9.96, 6.744], [8.259, 5.961, 4.534], [9.141, 4.008, 9.601], [1.193, 4.285, 7.41], [9.14, 1.317, 0.158], [2.931, 8.078, 2.518], [0.388, 9.313, 7.588]], "O": [[7.027, 10.159, 0.627], [4.324, 9.946, 4.514], [10.078, 6.831, 8.053], [4.43, 7.792, 9.381], [4.402, 10.117, 0.088], [2.156, 3.7, 4.814], [7.884, 10.205, 8.588], [8.396, 8.423, 6.603], [6.711, 9.034, 4.142], [8.627, 3.524, 1.702], [0.93, 2.448, 9.413], [0.1, 6.012, 3.079], [3.66, 1.706, 5.726], [2.15, 8.809, 10.264], [5.392, 1.459, 1.644], [2.232, 9.67, 5.743], [4.789, 6.195, 3.386], [7.73, 3.164, 4.313], [7.562, 4.461, 6.61], [3.939, 6.126, 0.888], [2.098, 4.454, 1.96], [8.941, 8.093, 2.666], [2.305, 4.789, 9.759], [3.427, 2.812, 8.497], [5.831, 1.571, 9.483], [2.618, 7.68, 7.509], [9.242, 8.94, 10.388], [6.707, 4.879, 0.105], [2.734, 1.572, 1.433], [2.077, 0.837, 3.786], [6.235, 1.113, 4.489], [0.891, 1.852, 6.053], [3.164, 10.047, 8.228], [0.275, 2.084, 2.334], [5.496, 6.886, 5.842], [5.375, 5.072, 8.082], [5.935, 2.601, 7.216], [8.538, 0.952, 5.612], [6.74, 7.717, 8.481], [2.952, 6.35, 5.227], [4.206, 3.592, 0.73], [8.878, 6.031, 0.95], [9.203, 1.914, 7.97], [0.61, 7.455, 1.057], [1.03, 9.973, 1.824], [8.369, 1.099, 2.859], [5.706, 7.794, 1.551], [4.106, 2.854, 3.355]], "Si": [[8.274, 4.592, 0.438], [9.989, 7.99, 6.88], [5.876, 10.069, 5.047], [5.899, 4.161, 6.843], [7.78, 1.542, 4.335], [9.73, 2.459, 9.388], [0.934, 3.422, 5.972], [4.493, 5.971, 4.956], [9.744, 6.963, 1.927], [4.084, 2.388, 1.831], [5.683, 0.612, 0.298], [3.728, 3.166, 4.88], [2.003, 3.512, 8.739], [7.172, 9.012, 7.653], [8.438, 10.255, 10.161], [2.056, 9.168, 7.309], [1.514, 0.977, 2.29], [3.06, 0.377, 4.943], [9.922, 6.106, 4.61], [3.02, 4.798, 0.757], [8.314, 4.407, 5.127], [3.612, 9.115, 9.576], [1.786, 8.566, 1.415], [9.143, 1.983, 1.732], [4.33, 7.147, 2.137]]}}, "run_times": ["melt and quench on the learned potential PET-MAD-S 1.6 (with VASP's single points, to correct its pressure), 6 runs (96 to 101 atoms): 5,746 to 6,539 s each on 4 vCPUs (AMD EPYC).", "r²SCAN+rVV10 relaxation in VASP, 6 runs (96 to 101 atoms): 214 to 347 s each on 16 vCPUs (AMD EPYC).", "r²SCAN response to a field in VASP, 4 runs (96 to 101 atoms): 395 to 880 s each on 16 vCPUs (AMD EPYC).", "r²SCAN+rVV10 force constants in VASP, 4 runs (96 to 101 atoms): 366 to 532 s each on 16 vCPUs (AMD EPYC).", "r²SCAN+rVV10 elastic constants in VASP, with no result: 824 s on 16 vCPUs (AMD EPYC).", "HSE06 levels in VASP, 4 runs (96 to 101 atoms): 97 to 117 s each on 16 vCPUs (AMD EPYC).", "r²SCAN optical spectrum in VASP, 4 runs (96 to 101 atoms): 344 to 535 s each on 16 vCPUs (AMD EPYC).", "r²SCAN+rVV10 elastic constants in VASP, 5 runs (96 to 98 atoms): 511 to 577 s each on 16 vCPUs (AMD EPYC)."]}